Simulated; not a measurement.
{"formula": "VNi2Rh6", "space_group": "C2/m", "property": "plasma frequency and Fermi velocity", "method": {"name": "r²SCAN", "program": "The DFT code and BoltzTraP2 26.3.1", "known_error": "In our tests on 28 metals, its plasma frequencies missed the measured ones by 13% in the median and were mostly too high, most of all in the magnets Fe and FeSn, at 1.7 and 2.6 times the measured."}, "notes": ["BoltzTraP2 interpolated the bands from 11740 irreducible k-points. The sums over the Fermi surface are at 300 K, without spin–orbit coupling. The plasma frequency is Drude's, unscreened. All electrons are taken to have one mean free path λ, which isn't calculated. Correlations that make electrons heavier are left out.", "These are the figures of the magnetic order that is given, and can change much with that order.", "The remaining notes are on the crystal's structure and ground state.", "r²SCAN can give a metal moments that are too large, or that the real one lacks, and can choose the wrong order."], "caution": "The crystal's structure or ground state is in some doubt; see the notes after the results.", "structure": {"cell": {"a": 8.263, "b": 3.761, "c": 7.854, "beta": 106.79}, "sites": [["V", "2a", 0, 0, 0], ["Ni", "4i", 0.331, 0, 0.7799], ["Rh", "4i", 0.0048, 0, 0.3245], ["Rh", "4i", 0.3346, 0, 0.4464], ["Rh", "4i", 0.3366, 0, 0.1088]], "relaxed_in": "r²SCAN", "starting_structure": "a calculated one from the Alexandria database"}, "values": {"plasma_frequency_eV": 3.96, "rms_fermi_velocity_1e5_m_per_s": 2.59, "resistivity_times_mean_free_path_1e-16_ohm_m2": 9.07, "lowest_plasma_frequency_eV": 3.68, "highest_plasma_frequency_eV": 4.26, "resistivity_times_mean_free_path_along_best_axis_1e-16_ohm_m2": 7.84, "resistivity_times_mean_free_path_along_worst_axis_1e-16_ohm_m2": 10.6, "spin_polarisation_of_current_percent": -11}, "ground_state": {"method": "r²SCAN", "program": "dft", "energy_above_hull_meV_per_atom": 50, "magnetic_order": "ferrimagnetic", "kind_of_order_is_decided_in_this_method": false}, "notes_on_the_results": {"notes": ["The plasma frequency is 4.26 eV along b, 3.91 at 10° from a and 3.68 at 10° from the normal to the ab plane, with a root mean square of 3.96.", "The resistivity times λ is 7.84 × 10⁻¹⁶ Ω m² along b, 9.18 at 12° from a and 10.6 at 12° from the normal to the ab plane, with a harmonic mean of 9.07.", "The mean plasma frequency is 2.65 eV for the majority spin and 2.94 eV for the minority spin, which add in squares. In these sums the two spins have 0.51 and 0.65 states per eV and atom, with root-mean-square velocities of 2.62 and 2.57 × 10⁵ m/s. With one relaxation time, the current's spin polarisation is 11%, in favour of the minority spin.", "The remaining notes are on the crystal's structure and ground state.", "The magnetic order is undecided, since the lowest states are too close to rank with confidence."]}, "run_times": {"this_property": ["r²SCAN single point with band energies, 43 runs (9 atoms, 960 k-points, spin-polarised): from 27 s (bands at 320 k-points) to 63 s (bands at 490 k-points) on 16 vCPUs, summing to 29 min.", "BoltzTraP2, band interpolation and Boltzmann transport, 3 runs (9 atoms, 20 bands): from 7 s (180 irreducible k-points) to 15 s (1,334 irreducible k-points) on 4 vCPUs (AMD EPYC), summing to 29 s.", "BoltzTraP2, band interpolation and Boltzmann transport, 2 runs (9 atoms, 20 bands): 54 s (4,016 irreducible k-points) and 7.7 min (11,740 irreducible k-points) on 32 vCPUs.", "Together these used 12 vCPU-hours."]}}